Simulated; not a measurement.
{"formula": "LaCrGe3", "space_group": "P6_3/mmc", "property": "orbital make-up of the electronic states", "method": {"name": "r²SCAN, with Löwdin's projections of the states", "program": "our DFT code", "known_error": "In our tests on 61 crystals, our DFT code and VASP agreed within 0.05 eV on a centre and 1 point on a share nine times in ten, but another choice of orbitals often changes a share by 10 to 60% of itself, and typically moves a centre by 0.1 eV, or by 0.3 for an early metal's d and 0.7 for a metal's p."}, "notes": ["Our DFT code projects the states on free atoms' orbitals, made orthogonal by Löwdin's method, and our own script averages over energy, so counts and shares are approximate.", "A shell's centre is the mean energy of the middle 80% of its filled states, over all its element's atoms, and its marks are the means around their 10% and 90% points. Its count includes its share of the bonds, so a formally empty shell has one too.", "Energies are from the Fermi level, and states are counted down to −12 eV, or −17 for La 5d, Cr 3d, Ge 4s and Ge 4p. A shell may have gaps between its marks, so its centre is a mean and needn't be a level. Weight in a distant band can pull a mark far out, and the centre too.", "Densities of states are of both spins, and are converged to about 5%, except beside narrow peaks and in dips. Those at the Fermi level are averaged over about 0.1 eV, so beside a steep edge they take in its tail.", "The rest of the states lies in shells that aren't named, such as most elements' outer s, or in no orbital, as between the atoms. Most metals' empty p shells aren't projected on, so their neighbours' counts and shares take in part of that weight.", "The d shell of La is wide enough to take in part of the neighbours' states, so its weight in the filled states and at the Fermi level can be too high.", "The f shell of La is empty in the free atom, so its count is mixed in from other states, and its weight in the filled states and at the Fermi level depends much on the projection.", "The remaining notes are on the crystal's structure and ground state.", "r²SCAN puts the magnetic metals Cr, Fe and Co too low in energy beside many of their compounds, so one that has been made can seem unstable, most of all where that element is among its competing phases.", "r²SCAN can give a metal moments that are too large, or that the real one lacks, and can choose the wrong order."], "caution": "The crystal's structure or ground state is in some doubt; see the notes after the results.", "structure": {"cell": {"a": 6.199, "c": 5.958}, "sites": [["La", "2c", "1/3", "2/3", 0.25], ["Cr", "2a", 0, 0, 0], ["Ge", "6h", 0.8044, 0.6088, 0.25]], "relaxed_in": "r²SCAN", "starting_structure": "a measured one from the Crystallography Open Database"}, "values": {"filled_shells": {"La 5d": {"electrons_per_atom": 2.2, "centre_eV": -3.69, "lower_mark_eV": -9.2, "upper_mark_eV": -1.1}, "La 4f": {"electrons_per_atom": 0.2, "centre_eV": -1.89, "lower_mark_eV": -5.7, "upper_mark_eV": -0.3}, "Cr 3d": {"electrons_per_atom": 5.1, "centre_eV": -2.37, "lower_mark_eV": -4.6, "upper_mark_eV": -1.0}, "Ge 4s": {"electrons_per_atom": 1.3, "centre_eV": -9.06, "lower_mark_eV": -11.5, "upper_mark_eV": -5.7}, "Ge 4p": {"electrons_per_atom": 2.7, "centre_eV": -3.36, "lower_mark_eV": -7.4, "upper_mark_eV": -1.3}}, "states_at_the_fermi_level_per_eV_per_atom": 0.27, "mean_states_per_eV_per_atom_in_ranges_from_the_fermi_level": {"−1.5 to 0 eV": 0.38, "−0.3 to 0 eV": 0.26, "0 to 0.3 eV": 0.46, "0 to 1.5 eV": 0.73}, "shares_at_the_fermi_level_percent": {"Cr 3d": 34, "Ge 4p": 32, "La 5d": 14, "Ge 4s": 8, "La 4f": 7, "the rest": 4}, "states_at_the_fermi_level_per_eV_per_atom_of_its_element": {"La 5d": 0.18, "La 4f": 0.097, "Cr 3d": 0.46, "Ge 4s": 0.033, "Ge 4p": 0.14}}, "ground_state": {"method": "r²SCAN", "program": "our DFT code", "energy_above_hull_meV_per_atom": 4, "magnetic_order": "antiferromagnetic"}, "notes_on_the_results": {"notes": ["Within 1.5 eV of the Fermi level the density of states, per eV and atom and averaged over about 0.1 eV, is highest (0.91) at +0.85 eV. Within 1.5 eV of the Fermi level it is lowest (0.13) at −0.85 eV.", "The remaining notes are on the crystal's structure and ground state.", "In its magnetic order, a distortion shifts atoms by up to 0.01 Å, which is averaged out in the structure that is given."]}, "run_times": {"this_property": ["Our DFT code, r²SCAN single point with density of states (20 atoms, 147 k-points, 864-point k-mesh for the density of states, spin-polarised): 2.2 min on 16 vCPUs (AMD EPYC)."]}}